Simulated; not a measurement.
{"formula": "CaGeO3", "space_group": "Pnma", "property": "point defect", "of": {"defect": "N on O's site", "site": ["O", "8d", 0.2145, 0.5351, 0.7136]}, "method": {"name": "r²SCAN supercell at one k-point, searched from several starting structures in PBEsol, corrected for its size, and set against HSE06's band edges", "program": "VASP 6.6.1, with our DFT code for the band edges and the permittivity, and pydefect 0.10.1 for the correction", "known_error": "Twenty-four acceptors' levels were 0.26 eV from measured ones on average, and mostly too deep; formation energies were 0.5 eV off for Schottky and Frenkel pairs, nearly all in halides, and a like calculation of neutral oxygen vacancies was 0.8 eV off."}, "notes": ["Charges from +1 to −1 were calculated, in a supercell of 80 atoms whose images lie 10.5 Å apart. There, at one mean-value k-point, away from Γ, VASP relaxed twelve defect structures with PBEsol, and then, with r²SCAN, the best at each charge that the defect held. A relaxation stops, often at its first step in the second functional, once it is predicted to gain under 4 meV more in the first or 8 meV in the second, and that gain is counted. One that runs out of steps may have up to 50 meV left. The size correction (after Kumagai and Oba) uses a static permittivity of 17.1 to 19.0 by axis. Of two sites it is on the one that is lowest at a charge of −1, by 0.02 eV in PBEsol. Its other charges were started only there, and on another site its levels may differ.", "Each charge's spin was chosen at a k-point that splits degenerate levels, and in PBEsol unless another came close there, so a higher one may be the true one. Only the nearest neighbours are listed, so longer bonds may be left out. HSE06 often makes so wide a gap too narrow, by a few tenths of an eV or, in the widest, by over 2 eV, so levels may lie further from one edge or both than is given, and one just inside the true gap may be missed. The edges' error also passes into the formation energies of charged states, and of those with a shallow or localised carrier.", "The remaining notes are on the crystal's structure and ground state.", "A real form can lie above another if it is made at high pressure or temperature. DFT can also misrank two forms, as r²SCAN puts rutile above anatase, and hcp Co above bcc.", "The gap in r²SCAN is typically 20 to 30% too narrow, by our tests."], "caution": "Some of these results are doubtful; see the notes after them.", "structure": {"cell": {"a": 5.285, "b": 7.449, "c": 5.261}, "sites": [["Ca", "4c", 0.035, 0.25, 0.493], ["Ge", "4a", 0, 0, 0], ["O", "4c", 0.4882, 0.25, 0.5676], ["O", "8d", 0.2145, 0.5351, 0.7136]], "relaxed_in": "r²SCAN", "starting_structure": "a calculated one from the Materials Project"}, "values": {"host_band_gap_eV": 3.88, "stable_charges": [1, 0, -1], "transition_levels": [{"charges": "+1/0", "above_valence_band_eV": 1.45, "below_conduction_band_eV": 2.44}, {"charges": "0/-1", "above_valence_band_eV": 2.3, "below_conduction_band_eV": 1.58}], "formation_energy_with_fermi_level_at_valence_band_top_eV": {"+1": 1.85, "0": 3.3, "-1": 5.6}, "formation_energy_with_fermi_level_in_mid_gap_eV": 3.3, "growth_for_these_energies": {"favours_the_defect": "most", "chemical_potentials_from_elements_at_0_K_eV": {"N": -1.03, "O": -2.82}, "in_equilibrium_with": ["the phases into which the crystal would decompose, in its place", "elemental Ge", "N₂ gas at 1000 K and 1 bar", "solid CaGe₂O₅ from the Materials Project", "solid Ca₂GeO₄ from the Materials Project"]}, "unpaired_electrons": {"+1": 2, "0": 1, "-1": 0}, "capture_of_a_carrier": {"charge_before": -1, "captures": "hole", "zero_phonon_line_eV": 2.3, "relaxation_energy_eV": 1.04, "mean_phonon_energy_meV": 59, "huang_rhys_factor": 17.7, "classical_barrier_to_nonradiative_capture_eV": 0.38, "emission_peak_if_radiative_eV": 1.26, "emission_width_at_300_K_eV": 0.65}}, "ground_state": {"method": "r²SCAN", "program": "our DFT code", "energy_above_hull_meV_per_atom": 65, "magnetic_order": "none"}, "notes_on_the_results": {"notes": ["Aligned by the mean electrostatic potential, HSE06's valence-band top lies 0.83 eV below r²SCAN's, and its conduction-band bottom 0.21 eV above r²SCAN's, whose gap is 2.85 eV with the supercell's settings. Unless it is said below, a deep level stays put while those edges move, so its depth changes by that edge's shift.", "At a charge of −1, it has 2 Ge at 1.83 Å and 3 Ca at 2.32 to 2.55 Å, where O had 2 Ge at 1.90 Å and 3 Ca at 2.34 to 2.60 Å. At a charge of 0, with one unpaired electron and 72% of the atoms' spin on one N, it has 2 Ge at 1.92 Å and 3 Ca at 2.44 to 2.61 Å, where O had 2 Ge at 1.90 Å and 3 Ca at 2.34 to 2.60 Å. At a charge of +1, with two unpaired electrons and 69% of the atoms' spin on one N, it has 2 Ge at 1.99 Å and 3 Ca at 2.58 to 2.69 Å, where O had 2 Ge at 1.90 Å and 3 Ca at 2.34 to 2.60 Å.", "These energies put the crystal 56 meV per atom above its competing phases of other formulas, so it is taken as level with them, which narrows the chemical potentials' range or fixes them.", "At a charge of −1 the defect can capture a hole from the valence-band top, which frees 2.30 eV. The atoms then move, by 1.8 amu^½ Å in mass-weighted distance, and give 1.04 eV to phonons, so the emission peaks at 1.26 eV. Of that relaxation, 0.39 eV is the correction for the cell's size, mostly for the ions' polarisation beyond it. The motion and its forces are only those within the cell. By the forces that set off that motion, the phonons' mean energy is 59 meV, and so the Huang–Rhys factor is 18. That makes the band 0.58 eV wide at half its height in the cold, and 0.65 eV at 300 K. The two states' parabolas cross 0.38 eV up, which is the classical barrier to capture without light. Any error in HSE06's gap passes into these energies. Stiff modes rule the phonons' mean energy, so the Huang–Rhys factor is a lower bound. The hole is taken from its band's edge, though by this method it first traps itself in this crystal, by 0.39 eV, which would lower the zero-phonon line by as much. In our tests in GaN, this method's emission peaks were 0.15 to 0.9 eV too low.", "N₂ and O₂ are taken as no richer than at 1000 K and 1 bar, and all else is at 0 K. No growth is in equilibrium with so unstable a crystal. Its own atoms' chemical potentials are on average 0.06 eV higher than those that are used, and one element's may be many times that, which would shift the formation energies, but not the levels.", "The remaining notes are on the crystal's structure and ground state.", "The crystal lies 65 meV per atom above another structure of this formula, one from the Materials Project in space group I4_1/a."]}, "run_times": {"this_property": ["Our DFT code, r²SCAN single point (20 atoms, 54 k-points): 9 s on 4 vCPUs (AMD EPYC).", "Our DFT code, HSE06 single point (20 atoms, 54 k-points): 46 s on 16 vCPUs (AMD EPYC).", "Our DFT code, r²SCAN single point with band energies (20 atoms, 96 k-points, bands at 4 k-points): 15 s on 4 vCPUs (AMD EPYC).", "Our DFT code, r²SCAN DFPT Γ-point phonons, permittivity and Born charges with their ground state (20 atoms, 72 k-points, further k-points of its own for the field's response): 61 s on 16 vCPUs (AMD EPYC).", "pydefect, finite-size charge corrections, 12 runs: 2 s each on 4 vCPUs, summing to 24 s.", "Its runs, timed or not, include those on the perfect crystal, and any on an element, but not those behind its hull of competing phases."]}}